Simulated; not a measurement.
{"property": "adsorption energy", "adsorbate": "CoCp2", "adsorbate_name": "bis(cyclopentadienyl)cobalt", "adsorbate_formula": "C10H10Co", "surface": "TiN(111), with a full layer of O in the places of the next N, and H on one O in three", "series": ["Adsorption of the compounds MCp2 on TiN(111), with a full layer of O in the places of the next N, and H on one O in three, changing the central atom M", "Adsorption of CoCp2 on the metals, nitrides and oxides that meet in selective deposition, changing the surface", "Adsorption of CoCp2 on TiN(111), changing how the surface is ended"], "definition": "The energy of the slab with one adsorbate, less those of the relaxed clean slab and the free adsorbate, so that a negative one means binding. It has no zero-point, thermal or spin–orbit term.", "method": "Plane-wave PAW DFT in our DFT code, with a dipole correction and Gaussian smearing of 0.2 eV, extrapolated to none. r²SCAN+rVV10 relaxed the slabs at a cutoff of 570 eV with a shifted 2×2 mesh, and their energies are single points with a shifted 3×3 mesh. rev-vdW-DF2 and vdW-DF2 each relaxed the lowest structure and its references again, with no search of its own (so a looser form may be lower in it) and with the slab scaled to its own lattice, at 510 eV (570 for vdW-DF2). VASP 6.6.1 repeated the main single points at 600 eV, from two starts of the spins and with a free moment. Its slabs had real-space projectors, and each of their starts began with a rough run in RPBE. In at least one of VASP's single points the second start didn't finish, so the first was taken. The free adsorbate is in a box, at Γ with 0.01 eV of smearing, relaxed from a conformer that the learned potential OrbMol chose. Our DFT code's cutoffs are the middle of a smooth edge, and its single points have its search for lower electronic states. Its runs with the adsorbate are spin-polarised, with a free moment.", "slab": "The slab was cut from the bulk crystal, with 7 atomic layers, of which 4 are Ti. The lowest 3 are held at the bulk's places. A held layer of O covers its back. Its cell has 48 Ti, 36 N, 24 O and 4 H, and one adsorbate on one side, which is 1.08 per nm².", "search": "The learned potential PET-MAD with D3 and another learned potential proposed poses from 240 starts and 48 further moves. DFT took a few steps in 14 trials, and went on to relax 3. The search was for the whole molecule, and didn't look for its reactions, whose products may lie much lower. A further search with PET-MAD, from 80 more starts, let the molecule's ligands slip on its metal, and DFT's trials include its best whole poses. Starts were put in contact, so a barrier may lie between the gas and a structure here.", "known_errors": "This sort of face wasn't checked against measurements. On others r²SCAN+rVV10 mostly bound small adsorbates too strongly, with mean errors of 23% for atoms, radicals and CO on bare metals, 31% for other molecules there and 41% on bare conducting compounds. Against the RPA on its own structures, on Cu, Ru, Mo and TiN, r²SCAN+rVV10 bound molecules more strongly by 0.42 eV on average (44%, in 38 cases), and atoms and radicals by 0.45 eV (12%, in 17). rev-vdW-DF2 did so by 21% and 13%. In 70 random cases, two searches that were at least as thorough as this one differed by over 0.05 eV in five (by up to 1.2 eV, or about 50%), and in a sixth only one of them found a minimum with the molecule whole. So a lower structure is missed in a few per cent or more. In 25 cases, 1.3 to 2 times the area moved the energy by 0.02 eV on average (1%), and 0.19 at most. On ten metallic faces two more held layers moved CO's and O's energies by 0.06 eV on average (2%), and by 0.13 at most.", "notes": ["The full, ordered layer is an idealised ending."], "adsorption_energy_eV": {"r²SCAN+rVV10": -0.92, "rev-vdW-DF2": -0.88, "vdW-DF2": -0.8, "r²SCAN+rVV10 in VASP": -0.94}, "agreement": "The 3 functionals agree on the sign. They span 0.12 eV, or 13% of r²SCAN+rVV10's value.", "log10_of_the_desorption_rate_per_s": {"about": "Only an estimate, which takes the binding energy for the barrier. Its prefactor of 1e16 per second is assumed, and could be off by two or three powers of ten. Each 0.1 eV of error in the energy is about another, and r²SCAN+rVV10 mostly binds too strongly, so the true rate is probably higher, and may lie outside the range. A reaction may come first.", "150 °C": {"r²SCAN+rVV10": 5, "range_over_the_functionals": [5, 6]}, "300 °C": {"r²SCAN+rVV10": 8, "range_over_the_functionals": [8, 9]}}, "in_r²SCAN+rVV10": {"geometry": {"about": "A bond here is a distance within 0.4 Å of the sum of two covalent radii, or 0.3 Å with H.", "binding": "No atom of it is within bonding distance of the surface, and it has no ordinary hydrogen bond.", "pair_that_comes_nearest_to_a_bond_ang": {"adsorbate Co to surface H": 2.75}, "height_of_its_lowest_C_over_the_outermost_O_ang": 2.82, "its_most_changed_bonds_free_and_adsorbed_ang": {"Co–C": [[2.123, 2.099], [2.123, 2.099], [2.066, 2.048], [2.065, 2.048]]}, "largest_move_in_the_slab_but_for_H_ang": {"Ti": 0.01}, "shortest_distance_to_its_periodic_images_ang": 5.8}, "parts_of_the_energy_eV": {"straining_the_slab": 0.01, "straining_the_adsorbate": 0.02, "between_its_periodic_images_without_the_slab": -0.02, "joining_the_two_in_those_shapes": -0.93}, "rVV10's_term_within_the_whole_eV": -0.5, "bader_charges_e": {"net_on_the_adsorbate's_atoms": 0.21}, "dipole_of_the_free_adsorbate_debye": 0.04, "work_function_clean_and_covered_eV": [3.53, 2.71], "moments_muB": {"free_adsorbate": 1.0, "clean_slab": 0.0, "slab_with_the_adsorbate": 0.78, "of_which_on_the_adsorbate_by_hirshfeld": 0.79}, "structure": {"about": "In Å, from the slab's nearest atom, with z along the outward normal.", "cell_ang": [[10.347, 0.0, 0.0], [-5.174, 8.961, 0.0], [0.0, 0.0, 31.0]], "adsorbate": ["Co -2.58 -1.48 3.82", "C -4.03 -0.62 5.08", "C -4.58 -1.64 4.25", "C -4.44 -1.25 2.88", "C -3.73 -0.02 2.85", "C -3.44 0.34 4.21", "H -3.97 -0.63 6.15", "H -5.05 -2.55 4.60", "H -4.78 -1.81 2.02", "H -3.43 0.53 1.97", "H -2.89 1.21 4.52", "C -1.71 -3.28 4.25", "C -1.45 -2.97 2.88", "C -0.74 -1.74 2.85", "C -0.58 -1.31 4.21", "C -1.11 -2.30 5.07", "H -2.26 -4.15 4.60", "H -1.76 -3.55 2.02", "H -0.42 -1.21 1.97", "H -0.10 -0.39 4.51", "H -1.14 -2.25 6.15"], "nearest_atoms_of_the_slab": ["O 0.00 0.00 0.00", "O -2.59 1.49 0.00", "O -5.17 -2.98 0.00", "O -2.58 -4.47 0.00", "H -2.59 -1.51 1.07", "O -5.17 0.00 -0.01", "O 0.00 -2.98 -0.01", "O -2.59 -1.49 0.10", "Ti -1.68 -3.04 -1.04", "Ti -4.38 -1.49 -1.04", "H -5.17 2.98 1.07", "H 2.58 -1.50 1.07", "Ti 0.79 -1.49 -1.04", "Ti -4.27 1.43 -1.04", "Ti -1.68 0.07 -1.03", "O -5.17 2.99 0.10", "O 2.59 -1.49 0.10", "Ti -6.85 -3.05 -1.03", "Ti -1.80 -5.97 -1.03"]}}, "as_the_other_functionals_relaxed_it": {"rev-vdW-DF2": {"lattice_longer_by_percent": 0.1, "distance_from_its_Co_to_H_ang": 2.78}, "vdW-DF2": {"lattice_longer_by_percent": 2.5, "distance_from_its_Co_to_H_ang": 2.91}}, "orbital_levels_from_the_vacuum_eV": {"about": "An empty level within 1.2 eV of the vacuum is left out.", "r²SCAN+rVV10": {"free_adsorbate": {"highest_filled": -3.04, "lowest_empty": -2.17}}}, "runs_below": "They are those on the slab with its adsorbate, and any that ran out of memory. The references' had like inputs, and are left out with their warnings. The first steps were stopped after six on purpose, which our DFT code can call a failure.", "run_times": ["relaxations with a learned potential, and not DFT (133 atoms): 56 s on one shared H100.", "search for poses with the learned potential PET-MAD-S 1.6.0 and D3, 2 runs (133 atoms): 1,654 to 1,734 s each on 16 vCPUs (AMD EPYC, Intel Xeon).", "r²SCAN+rVV10 first steps from several poses in our DFT code, 4 runs (133 atoms): 2,344 to 5,440 s each on 8 vCPUs (AMD EPYC, Intel Xeon).", "r²SCAN+rVV10 relaxation in our DFT code, 3 runs (133 atoms): 1,605 to 1,994 s each on 8 vCPUs (AMD EPYC).", "run in our DFT code that needed more memory: 915 s on 16 vCPUs (Intel Xeon).", "r²SCAN+rVV10 single point in our DFT code (133 atoms): 642 s on 32 vCPUs (Intel Xeon).", "run in our DFT code that needed more memory, 2 runs: 117 to 444 s each on 8 vCPUs (AMD EPYC).", "rev-vdW-DF2 relaxation in our DFT code (133 atoms): 3,110 s on 8 vCPUs (Intel Xeon).", "rev-vdW-DF2 single point in our DFT code (133 atoms): 440 s on 16 vCPUs (AMD EPYC).", "vdW-DF2 relaxation in our DFT code (133 atoms): 753 s on 16 vCPUs (Intel Xeon).", "vdW-DF2 single point in our DFT code (133 atoms): 395 s on 16 vCPUs (AMD EPYC)."]}